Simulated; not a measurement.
{"formula": "CoIrAs6", "space_group": "C2/m", "property": "plasma frequency and Fermi velocity", "method": {"name": "r²SCAN", "program": "The DFT code and BoltzTraP2 26.3.1", "known_error": "In our tests on 28 metals, its plasma frequencies missed the measured ones by 13% in the median and were mostly too high, most of all in the magnets Fe and FeSn, at 1.7 and 2.6 times the measured."}, "notes": ["The remaining notes are on the crystal's structure and ground state.", "r²SCAN puts the magnetic metals Cr, Fe and Co too low in energy beside many of their compounds, so one that has been made can seem unstable, most of all where that element is among its competing phases."], "caution": "Some of these results are doubtful; see the notes after them.", "structure": {"cell": {"a": 11.773, "b": 8.372, "c": 8.364, "beta": 134.69}, "sites": [["Co", "4e", 0.25, 0.25, 0], ["Ir", "4f", 0.25, 0.25, 0.5], ["As", "4i", 0.144, 0, 0.2938], ["As", "4i", 0.1508, 0, 0.9916], ["As", "8j", 0.0076, 0.3451, 0.6552], ["As", "8j", 0.1549, 0.3523, 0.1481]], "relaxed_in": "r²SCAN", "starting_structure": "a guess, made by putting other elements into another crystal's structure, and relaxing or resizing it with learned potentials"}, "values": {"plasma_frequency_eV": null, "rms_fermi_velocity_1e5_m_per_s": null, "resistivity_times_mean_free_path_1e-16_ohm_m2": null}, "ground_state": {"method": "r²SCAN", "program": "dft", "energy_above_hull_meV_per_atom": 12, "magnetic_order": "none"}, "notes_on_the_results": {"notes": ["BoltzTraP2 interpolated the bands from 12455 irreducible k-points. The sums over the Fermi surface are at 300 K, without spin–orbit coupling. The plasma frequency is Drude's, unscreened. All electrons are taken to have one mean free path λ, which isn't calculated. Correlations that make electrons heavier are left out. The figures below failed a check, so they are only a guide, and aren't given as values.", "The plasma frequency is 0.25 eV at 4° from a, 0.18 along b and 0.16 at 4° from the normal to the ab plane, with a root mean square of 0.20. The root-mean-square velocity is 3.86 × 10⁵ m/s. On their own k-mesh, these sums have 0.002 states per eV and atom at the Fermi level.", "The resistivity times λ is 3300 × 10⁻¹⁶ Ω m² at 4° from a, 6100 along b and 8800 at 4° from the normal to the ab plane, with a harmonic mean of 5200. A product of over 999 isn't given as a value, since it is only rough, and the k-mesh's noise can make it far too low.", "With under 0.02 states per eV and atom at the Fermi level the sums are unsure, since the k-meshes may miss or misjudge such small pockets of carriers. The valence and conduction bands overlap by next to nothing, if at all, so the number of carriers depends strongly on the temperature.", "These figures aren't quite converged: between the two densest k-meshes that were used, the lowest, the middle and the highest plasma frequency differ by 0.00, 0.01 and 0.01 eV, and their root mean square by 4%.", "A plasma frequency under 0.2 eV may be mostly the k-mesh's noise.", "The remaining notes are on the crystal's structure and ground state.", "The ground state's bands, in r²SCAN, touch or overlap only slightly, and that functional can close a real gap."]}, "run_times": {"this_property": ["r²SCAN single point with band energies, 25 runs (16 atoms, 180 k-points): from 18 s (bands at 78 k-points) to 2.4 min (bands at 1,132 k-points) on 16 vCPUs, summing to 28 min.", "BoltzTraP2, band interpolation and Boltzmann transport, 4 runs (16 atoms, 4 bands): from 2 s (205 irreducible k-points) to 11 s (1,403 irreducible k-points) on 4 vCPUs (AMD EPYC), summing to 22 s.", "BoltzTraP2, band interpolation and Boltzmann transport, 2 runs (16 atoms, 4 bands): 39 s (4,242 irreducible k-points) and 7.9 min (12,455 irreducible k-points) on 32 vCPUs.", "Together these used 12 vCPU-hours."]}}